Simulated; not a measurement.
{"formula": "C17H14BrMnN2O4S", "space_group": "P-1", "property": "electric field gradients and quadrupole couplings", "method": {"name": "r²SCAN+rVV10", "program": "dft", "known_error": "In our tests on 74 crystals, 83 quadrupole couplings of various elements lay typically 10% from the measured ones, and within 25% four times in five, though small ones can be far off."}, "notes": ["The gradients are for atoms at rest. Vzz is the tensor's principal value of largest size. A coupling is the size of eQVzz/h, for the isotope's tabulated quadrupole moment Q (Stone, IAEA, INDC(NDS)-0833, 2021). A site's number counts its element's sites in the structure's order.", "Our tests had no ²H, and no ¹⁴N in a molecule. Where water or a CH₃, NH₃ or NH₄ group turns, a measured coupling is an average, and can be far smaller."], "caution": "Some of these results are doubtful; see the notes after them.", "structure": {"cell": {"a": 7.406, "b": 7.467, "c": 17.453, "alpha": 86.64, "beta": 80.33, "gamma": 66.85}, "sites": [["N", "2i", 0.0471, 0.0211, 0.3387], ["N", "2i", 0.0718, 0.8313, 0.215], ["H", "2i", 0.0572, 0.4481, 0.7662], ["H", "2i", 0.0033, 0.2922, 0.1376], ["H", "2i", 0.1409, 0.6772, 0.5057], ["H", "2i", 0.1468, 0.1347, 0.5413], ["H", "2i", 0.1594, 0.3352, 0.483], ["H", "2i", 0.1818, 0.9034, 0.9328], ["H", "2i", 0.2356, 0.0455, 0.7787], ["H", "2i", 0.1957, 0.2954, 0.0071], ["H", "2i", 0.3137, 0.5556, 0.9706], ["H", "2i", 0.3499, 0.0198, 0.9364], ["H", "2i", 0.3808, 0.1302, 0.4927], ["H", "2i", 0.4439, 0.7886, 0.6752], ["H", "2i", 0.443, 0.7637, 0.9307], ["H", "2i", 0.4557, 0.6151, 0.5556], ["Mn", "2i", 0.2922, 0.8073, 0.276], ["C", "2i", 0.0402, 0.1204, 0.4013], ["C", "2i", 0.0211, 0.5523, 0.1755], ["C", "2i", 0.058, 0.4065, 0.1222], ["C", "2i", 0.1054, 0.0555, 0.755], ["C", "2i", 0.1267, 0.9431, 0.6874], ["C", "2i", 0.0951, 0.697, 0.1563], ["C", "2i", 0.1398, 0.7491, 0.558], ["C", "2i", 0.1667, 0.4076, 0.0495], ["C", "2i", 0.2003, 0.7023, 0.0817], ["C", "2i", 0.224, 0.1774, 0.4893], ["C", "2i", 0.2348, 0.5552, 0.0287], ["C", "2i", 0.3098, 0.8132, 0.6517], ["C", "2i", 0.3147, 0.7165, 0.5853], ["C", "2i", 0.3161, 0.8926, 0.9542], ["C", "2i", 0.37, 0.9868, 0.2287], ["C", "2i", 0.4668, 0.7673, 0.3409], ["C", "2i", 0.475, 0.6115, 0.2167], ["O", "2i", 0.2167, 0.0826, 0.4215], ["O", "2i", 0.407, 0.5182, 0.8197], ["O", "2i", 0.4117, 0.2666, 0.6206], ["O", "2i", 0.4276, 0.1045, 0.2034], ["S", "2i", 0.2741, 0.8983, 0.0589], ["Br", "2i", 0.1882, 0.5574, 0.3549]], "relaxed_in": "r²SCAN+rVV10", "starting_structure": "a measured one from the Crystallography Open Database"}, "values": {"sites": {"N1": {"Vzz_1e21_V_per_m2": -4.62, "asymmetry": 0.52, "isotope": "14N", "quadrupole_coupling_size_MHz": 2.29, "highest_NQR_line_MHz": 2.01}, "N2": {"Vzz_1e21_V_per_m2": -5.09, "asymmetry": 0.13, "isotope": "14N", "quadrupole_coupling_size_MHz": 2.52, "highest_NQR_line_MHz": 1.97}, "H1": {"Vzz_1e21_V_per_m2": 2.86, "asymmetry": 0.08, "isotope": "2H", "quadrupole_coupling_size_MHz": 0.197, "highest_NQR_line_MHz": 0.152}, "H2": {"Vzz_1e21_V_per_m2": 2.91, "asymmetry": 0.06, "isotope": "2H", "quadrupole_coupling_size_MHz": 0.201, "highest_NQR_line_MHz": 0.154}, "H3": {"Vzz_1e21_V_per_m2": 2.74, "asymmetry": 0.09, "isotope": "2H", "quadrupole_coupling_size_MHz": 0.189, "highest_NQR_line_MHz": 0.146}, "H4": {"Vzz_1e21_V_per_m2": 2.73, "asymmetry": 0.09, "isotope": "2H", "quadrupole_coupling_size_MHz": 0.189, "highest_NQR_line_MHz": 0.146}, "H5": {"Vzz_1e21_V_per_m2": 2.7, "asymmetry": 0.09, "isotope": "2H", "quadrupole_coupling_size_MHz": 0.187, "highest_NQR_line_MHz": 0.144}, "H6": {"Vzz_1e21_V_per_m2": 2.75, "asymmetry": 0.03, "isotope": "2H", "quadrupole_coupling_size_MHz": 0.19, "highest_NQR_line_MHz": 0.144}, "H7": {"Vzz_1e21_V_per_m2": 2.72, "asymmetry": 0.07, "isotope": "2H", "quadrupole_coupling_size_MHz": 0.188, "highest_NQR_line_MHz": 0.144}, "H8": {"Vzz_1e21_V_per_m2": 2.93, "asymmetry": 0.05, "isotope": "2H", "quadrupole_coupling_size_MHz": 0.203, "highest_NQR_line_MHz": 0.155}, "H9": {"Vzz_1e21_V_per_m2": 2.87, "asymmetry": 0.08, "isotope": "2H", "quadrupole_coupling_size_MHz": 0.199, "highest_NQR_line_MHz": 0.153}, "H10": {"Vzz_1e21_V_per_m2": 2.79, "asymmetry": 0.05, "isotope": "2H", "quadrupole_coupling_size_MHz": 0.193, "highest_NQR_line_MHz": 0.147}, "H11": {"Vzz_1e21_V_per_m2": 2.84, "asymmetry": 0.08, "isotope": "2H", "quadrupole_coupling_size_MHz": 0.196, "highest_NQR_line_MHz": 0.151}, "H12": {"Vzz_1e21_V_per_m2": 2.8, "asymmetry": 0.06, "isotope": "2H", "quadrupole_coupling_size_MHz": 0.194, "highest_NQR_line_MHz": 0.148}, "H13": {"Vzz_1e21_V_per_m2": 2.77, "asymmetry": 0.02, "isotope": "2H", "quadrupole_coupling_size_MHz": 0.192, "highest_NQR_line_MHz": 0.145}, "H14": {"Vzz_1e21_V_per_m2": 2.85, "asymmetry": 0.04, "isotope": "2H", "quadrupole_coupling_size_MHz": 0.197, "highest_NQR_line_MHz": 0.15}, "Mn": {"Vzz_1e21_V_per_m2": 3.53, "asymmetry": 0.52, "isotope": "55Mn", "quadrupole_coupling_size_MHz": 28.2, "highest_NQR_line_MHz": 8.07}, "C1": {"Vzz_1e21_V_per_m2": -2.49, "asymmetry": 0.26}, "C2": {"Vzz_1e21_V_per_m2": 2.68, "asymmetry": 0.37}, "C3": {"Vzz_1e21_V_per_m2": 2.73, "asymmetry": 0.11}, "C4": {"Vzz_1e21_V_per_m2": 3.31, "asymmetry": 0.42}, "C5": {"Vzz_1e21_V_per_m2": -2.51, "asymmetry": 0.66}, "C6": {"Vzz_1e21_V_per_m2": -2.26, "asymmetry": 0.48}, "C7": {"Vzz_1e21_V_per_m2": 2.4, "asymmetry": 0.54}, "C8": {"Vzz_1e21_V_per_m2": 2.96, "asymmetry": 0.16}, "C9": {"Vzz_1e21_V_per_m2": -2.21, "asymmetry": 0.29}, "C10": {"Vzz_1e21_V_per_m2": 5.12, "asymmetry": 0.03}, "C11": {"Vzz_1e21_V_per_m2": 2.38, "asymmetry": 0.3}, "C12": {"Vzz_1e21_V_per_m2": 2.93, "asymmetry": 0.17}, "C13": {"Vzz_1e21_V_per_m2": 3.86, "asymmetry": 0.01}, "C14": {"Vzz_1e21_V_per_m2": 2.78, "asymmetry": 0.13}, "C15": {"Vzz_1e21_V_per_m2": -6.4, "asymmetry": 0.04}, "C16": {"Vzz_1e21_V_per_m2": -6.74, "asymmetry": 0.03}, "C17": {"Vzz_1e21_V_per_m2": -6.66, "asymmetry": 0.03}, "O1": {"Vzz_1e21_V_per_m2": 16.8, "asymmetry": 0.55, "isotope": "17O", "quadrupole_coupling_size_MHz": 10.4, "highest_NQR_line_MHz": 2.96}, "O2": {"Vzz_1e21_V_per_m2": -0.62, "asymmetry": 0.69, "isotope": "17O", "quadrupole_coupling_size_MHz": 0.383, "highest_NQR_line_MHz": 0.107}, "O3": {"Vzz_1e21_V_per_m2": 0.97, "asymmetry": 0.21, "isotope": "17O", "quadrupole_coupling_size_MHz": 0.602, "highest_NQR_line_MHz": 0.179}, "O4": {"Vzz_1e21_V_per_m2": -0.66, "asymmetry": 0.96, "isotope": "17O", "quadrupole_coupling_size_MHz": 0.41, "highest_NQR_line_MHz": 0.109}, "S": {"Vzz_1e21_V_per_m2": -23.1, "asymmetry": 0.79, "isotope": "33S", "quadrupole_coupling_size_MHz": 38.8, "highest_NQR_line_MHz": 21.3}, "Br": {"Vzz_1e21_V_per_m2": 32.3, "asymmetry": 0.07, "Vzz_axis": "towards a neighbouring Mn", "isotope": "79Br", "quadrupole_coupling_size_MHz": 241, "highest_NQR_line_MHz": 120}}}, "ground_state": {"method": "r²SCAN+rVV10", "program": "dft", "energy_above_hull_meV_per_atom": 274, "magnetic_order": "none"}, "notes_on_the_results": {"notes": ["By Löwdin's projections, Br's p orbital along the axis of Vzz holds 1.66 electrons, and the two across it 1.94 each on average. These counts move charge from anions to cations, so they compare only between sites with like neighbours, and to about 0.03 electron. In our tests such counts followed large changes of a gradient, but not always those of about 10%.", "Where the asymmetry is near 1, Vzz's sign and axis say little.", "The remaining notes are on the crystal's structure and ground state.", "Its volume ends 5% smaller than in the measured structure from which it began. The calculation leaves out thermal and zero-point expansion.", "In our tests on crystals of molecules, so narrow a gap in r²SCAN+rVV10 was typically 25 to 40% narrower than HSE06's."]}, "run_times": {"this_property": ["r²SCAN+rVV10 single point with electric field gradients (80 atoms, 50 k-points): 69 s on 16 vCPUs (Intel Xeon).", "r²SCAN+rVV10 single point (80 atoms, 50 k-points): 81 s on 16 vCPUs (Intel Xeon).", "Together these used 40 vCPU-minutes."]}}